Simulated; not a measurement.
{"formula": "C11H11ClO3", "space_group": "P2_1", "property": "Bader charges", "method": {"name": "r²SCAN+rVV10, with Bader's analysis of the density", "program": "our DFT code", "known_error": "In our tests on over 100 crystals, our DFT code's and VASP's mean charges of an element differed by 0.01 e in the median, and by about 0.3 e at most, in perchlorates, where our DFT code's match a calculation with all the electrons."}, "notes": ["Sites are numbered by element in the order of the structure's list, and are given only where an element's atoms differ by 0.05 e or more.", "A Bader charge is not an oxidation state: in a salt it's usually smaller, and in an alloy it also counts how the atoms share the space.", "Our own script averages the atoms' charges, and gives any maximum of the density on a bond between two like atoms of a non-metal or metalloid to those atoms.", "The remaining notes are on the crystal's structure and ground state.", "In a crystal of molecules, the gap in r²SCAN+rVV10 was typically 35 to 45% narrower than by G₀W₀ in our tests."], "structure": {"cell": {"a": 7.207, "b": 5.566, "c": 12.796, "beta": 92.04}, "sites": [["C", "2a", 0.0538, -0.0034, 0.2915], ["C", "2a", 0.1591, 0.1998, 0.2995], ["C", "2a", 0.1506, 0.0706, 0.1328], ["C", "2a", 0.1625, 1, 0.0262], ["C", "2a", 0.2214, 0.2486, 0.1978], ["C", "2a", 0.2431, 0.12, 0.9468], ["C", "2a", 0.2505, 0.9924, 0.8491], ["C", "2a", 0.2552, 0.9056, 0.5908], ["C", "2a", 0.269, 0.6953, 0.5195], ["C", "2a", 0.3234, 0.3655, 0.9624], ["C", "2a", 0.3423, 0.0358, 0.7617], ["H", "2a", 0.0227, 0.3907, 0.6541], ["H", "2a", 0.1008, 0.8257, 0.0095], ["H", "2a", 0.1892, 0.3002, 0.3702], ["H", "2a", 0.1288, 0.646, 0.4923], ["H", "2a", 0.1732, 0.8249, 0.845], ["H", "2a", 0.3102, 0.3941, 0.176], ["H", "2a", 0.2447, 0.4645, 0.0195], ["H", "2a", 0.3214, 0.4679, 0.8901], ["H", "2a", 0.3366, 0.543, 0.558], ["H", "2a", 0.3446, 0.7497, 0.4509], ["H", "2a", 0.4679, 0.3574, 0.9917], ["O", "2a", 0.0471, 0.9161, 0.1917], ["O", "2a", 0.178, 0.0932, 0.5711], ["O", "2a", 0.3439, 0.8607, 0.6852], ["Cl", "2a", 0.4872, 0.2744, 0.7376]], "relaxed_in": "r²SCAN+rVV10", "starting_structure": "a measured one from the Crystallography Open Database"}, "values": {"mean_charges_e": {"C": 0.27, "H": 0.08, "O": -1.18, "Cl": -0.2}, "charges_of_unlike_sites_e": {"C1": 0.41, "C2": -0.01, "C3": 0.38, "C4": -0.03, "C5": -0.01, "C6": 0.04, "C7": 0.1, "C8": 1.59, "C9": -0.05, "C10": -0.03, "C11": 0.52, "H1": 0.15, "H2": 0.07, "H3": 0.09, "H4": 0.1, "H5": 0.08, "H6": 0.09, "H7": 0.02, "H8": 0.04, "H9": 0.07, "H10": 0.07, "H11": 0.05, "O1": -1.15, "O2": -1.24, "O3": -1.16}, "mean_basin_volumes_Å3": {"C": 10.0, "H": 6.2, "O": 15.8, "Cl": 28.3}}, "ground_state": {"method": "r²SCAN+rVV10", "program": "our DFT code", "energy_above_hull_meV_per_atom": 273, "magnetic_order": "none"}, "notes_on_the_results": {"notes": ["The remaining notes are on the crystal's structure and ground state.", "Its volume ends 6% smaller than in the measured structure from which it began. The calculation leaves out thermal and zero-point expansion."]}, "run_times": {"this_property": ["Our DFT code, r²SCAN+rVV10 single point with Bader charges (52 atoms, 80 k-points): 85 s on 16 vCPUs (Intel Xeon)."]}}